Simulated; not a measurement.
{"formula": "CaRhAsF", "space_group": "P4/nmm", "property": "orbital make-up of the electronic states", "method": {"name": "r²SCAN, with Löwdin's projections of the states", "program": "our DFT code", "known_error": "In our tests on 61 crystals, our DFT code and VASP agreed within 0.05 eV on a centre and 1 point on a share nine times in ten, but another choice of orbitals often changes a share by 10 to 60% of itself, and typically moves a centre by 0.1 eV, or by 0.3 for an early metal's d and 0.7 for a metal's p."}, "notes": ["Our DFT code projects the states on free atoms' orbitals, made orthogonal by Löwdin's method, and our own script averages over energy, so counts and shares are approximate.", "A shell's centre is the mean energy of the middle 80% of its filled states, over all its element's atoms, and its marks are the means around their 10% and 90% points. Its count includes its share of the bonds, so a formally empty shell has one too.", "What a shell has below the lowest energy that is counted, as in the 2s bands of N, O and F, is left out, so its count can be short.", "Energies are from the Fermi level, and states are counted down to −12 eV, or −17 for As 4s. A shell may have gaps between its marks, so its centre is a mean and needn't be a level. Weight in a distant band can pull a mark far out, and the centre too.", "Densities of states are of both spins, and are converged to about 5%, except beside narrow peaks and in dips. Those at the Fermi level are averaged over about 0.1 eV, so beside a steep edge they take in its tail.", "The rest of the states lies in shells that aren't named, such as most elements' outer s, or in no orbital, as between the atoms. Most metals' empty p shells aren't projected on, so their neighbours' counts and shares take in part of that weight.", "The empty d shell of Ca is projected on for the shares, and not for the counts.", "The d shell of Ca is wide enough to take in part of the neighbours' states, so its weight at the Fermi level can be too high."], "structure": {"origin_choice": 2, "cell": {"a": 4.017, "c": 8.199}, "sites": [["Ca", "2c", 0.25, 0.25, 0.3482], ["Rh", "2a", 0.75, 0.25, 0], ["As", "2c", 0.25, 0.25, 0.8314], ["F", "2b", 0.75, 0.25, 0.5]], "relaxed_in": "r²SCAN", "starting_structure": "a calculated one from the Alexandria database"}, "values": {"filled_shells": {"Rh 4d": {"electrons_per_atom": 8.2, "centre_eV": -3.57, "lower_mark_eV": -5.7, "upper_mark_eV": -1.7}, "As 4s": {"electrons_per_atom": 1.7, "centre_eV": -12.33, "lower_mark_eV": -13.0, "upper_mark_eV": -7.4}, "As 4p": {"electrons_per_atom": 3.8, "centre_eV": -4.44, "lower_mark_eV": -6.4, "upper_mark_eV": -1.4}, "F 2p": {"electrons_per_atom": 5.8, "centre_eV": -7.48, "lower_mark_eV": -8.1, "upper_mark_eV": -6.7}}, "states_at_the_fermi_level_per_eV_per_atom": 0.45, "mean_states_per_eV_per_atom_in_ranges_from_the_fermi_level": {"−1.5 to 0 eV": 0.17, "−0.3 to 0 eV": 0.29, "0 to 0.3 eV": 0.65, "0 to 1.5 eV": 0.47}, "shares_at_the_fermi_level_percent": {"Rh 4d": 55, "As 4p": 28, "Ca 3d": 10, "F 2p": 1, "the rest": 6}, "states_at_the_fermi_level_per_eV_per_atom_of_its_element": {"Ca 3d": 0.18, "Rh 4d": 0.97, "As 4s": 0.002, "As 4p": 0.5, "F 2p": 0.014}}, "ground_state": {"method": "r²SCAN", "program": "our DFT code", "energy_above_hull_meV_per_atom": 2, "magnetic_order": "none"}, "notes_on_the_results": {"notes": ["Within 1.5 eV of the Fermi level the density of states, per eV and atom and averaged over about 0.1 eV, is highest (0.72) at +0.25 eV. It stays above half of that from −0.08 to +1.03 eV. Within 1.5 eV of the Fermi level it is lowest (0.11) at −1.00 eV."]}, "run_times": {"this_property": ["Our DFT code, r²SCAN single point with density of states, 2 runs (8 atoms, 405 k-points, 2,048-point k-mesh for the density of states): 33 to 41 s each on 4 vCPUs (AMD EPYC).", "Of these, the runs added for the analysis of the shells (methods run: r²SCAN) used 2.2 vCPU-minutes.", "Of these, the runs added for the analysis of the Fermi level (methods run: r²SCAN) used 2.7 vCPU-minutes.", "A calculation may also rest on runs that weren't added for it."]}}